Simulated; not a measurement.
{"formula": "Ta3Fe8Al", "space_group": "P3m1", "property": "relaxed structure and formation energy", "method": {"name": "r²SCAN", "program": "dft", "known_error": "On magnetic metals in our tests, it missed measured formation enthalpies by 0.08 eV per atom and volumes by 2% on average. Its competing phases and elements may have used any of our builds. Put on one zero, their energies agreed within 0.13 meV per atom in nine of ten, but about one magnetic run in fifty ended in another state."}, "notes": ["A learned potential took the relaxation's first steps, and DFT finished it. No distortion of lower symmetry was looked for, except any that an order of spins or orbitals brings, so the crystal may be unstable against one.", "The values with spin–orbit coupling rest on a further run, with no atom moved and the spins started along c. All the others leave it out.", "The hull is built from a list of measured and predicted phases of these elements, in the same method. Most of those were relaxed by a learned potential and then loosely by DFT, which in a few left the potential's cell as it was.", "In our tests the cohesive energies of 22 transition metals missed by 0.4 eV per atom on average, and a compound carries its elements' errors in proportion.", "The states at the Fermi level are averaged over about 0.1 eV.", "A label such as Ta1 counts that element's sites, in the structure's order.", "The formation energy is relative to bcc Ta, ferromagnetic bcc Fe and fcc Al.", "Our list of phases has no other structure of this formula, so none was compared.", "The relaxed crystal is itself among the listed phases, one from the Materials Project.", "r²SCAN puts the magnetic metals Cr, Fe and Co too low in energy beside many of their compounds, so one that has been made can seem unstable, most of all where that element is among its competing phases. In our tests, the formation energies of CoSb, Co₂P, Zr₂Co, HfCo₂, FeGe, FeSi and Cr₃Si lay about 0.1 to 0.2 eV per atom above measured ones, but those of Pt's alloys with Cr or Fe (CrPt₃, FePt, FePt₃ and Fe₃Pt) lay about as far below.", "r²SCAN can give a metal moments that are too large, or that the real one lacks, and can choose the wrong order."], "values": {"formation_energy_eV_per_atom": -0.108, "energy_above_hull_meV_per_atom": 34, "cohesive_energy_eV_per_atom": 5.51, "band_gap_eV": 0.0, "states_at_fermi_level_per_eV_per_atom": 0.58, "unenhanced_sommerfeld_coefficient_mJ_per_K2_per_mol_of_atoms": 1.37, "density_g_per_cm3": 10.66, "volume_Å3_per_atom": 13.19, "magnetic_order": "ferrimagnetic", "kind_of_order_is_decided_in_this_method": true, "net_moment_μB_per_formula_unit": 15.69, "formation_energy_with_spin_orbit_eV_per_atom": -0.111, "band_gap_with_spin_orbit_eV": 0.0, "states_at_fermi_level_with_spin_orbit_per_eV_per_atom": 0.58, "dimensions_of_bonding": 3, "is_polar": true, "nearest_neighbours_Å": {"Fe–Fe": 2.37, "Fe–Al": 2.78, "Ta–Fe": 2.78}, "neighbours": {"Ta1": "12 Fe (3 at 2.78, 3 at 2.82 and 6 at 2.84 Å), 3 Al at 2.93 Å and 1 Ta at 3.00 Å", "Ta2": "12 Fe (3 at 2.80, 3 at 2.83 and 6 at 2.84 Å) and 4 Ta (3 at 2.96 and 1 at 3.00 Å)", "Ta3": "12 Fe (6 at 2.81 and 6 at 2.84 Å), 1 Al at 2.94 Å and 3 Ta at 2.96 Å", "Fe1": "6 Fe (3 at 2.42 and 3 at 2.43 Å) and 6 Ta (3 at 2.83 and 3 at 2.84 Å) [icosahedron]", "Fe2": "6 Fe (3 at 2.41 and 3 at 2.42 Å), 3 Ta at 2.82 Å and 3 Al at 2.82 Å [icosahedron]", "Fe3": "6 Fe (2 at 2.37, 2 at 2.42 and 2 at 2.46 Å), 1 Al at 2.78 Å and 5 Ta at 2.84 Å [icosahedron]", "Fe4": "6 Fe at 2.39 to 2.44 Å, 4 Ta (1 at 2.78, 1 at 2.80 and 2 at 2.81 Å) and 2 Al at 2.84 Å [icosahedron]", "Al": "12 Fe (3 at 2.78, 3 at 2.82 and 6 at 2.84 Å) and 4 Ta (3 at 2.93 and 1 at 2.94 Å)"}, "lowest_mixture_of_other_formulas": [{"formula": "TaFe5", "space_group": "F-43m", "share_of_atoms": 0.5, "formation_energy_eV_per_atom": -0.043, "structure_is_from": "Alexandria"}, {"formula": "Ta2Fe3Al", "space_group": "P6_3/mmc", "share_of_atoms": 0.5, "formation_energy_eV_per_atom": -0.24, "structure_is_from": "our own calculations"}], "energy_above_that_mixture_meV_per_atom": 34}, "structure": {"cell": {"a": 4.827, "c": 7.845}, "sites": [["Ta", "1a", 0, 0, 0], ["Ta", "1a", 0, 0, 0.3819], ["Ta", "1b", "1/3", "2/3", 0.5089], ["Fe", "1c", "2/3", "1/3", 0.441], ["Fe", "1c", "2/3", "1/3", 0.9419], ["Fe", "3d", 0.4968, 0.5032, 0.1919], ["Fe", "3d", 0.8351, 0.1649, 0.6928], ["Al", "1b", "1/3", "2/3", 0.8835]], "relaxed_in": "r²SCAN", "before_relaxation": {"source": "a calculated one from the Materials Project", "space_group": "P3m1", "cell": {"a": 4.73, "c": 7.837}, "sites": [["Ta", "1a", 0, 0, 0], ["Ta", "1a", 0, 0, 0.3713], ["Ta", "1b", "1/3", "2/3", 0.5125], ["Fe", "1c", "2/3", "1/3", 0.4334], ["Fe", "1c", "2/3", "1/3", 0.9363], ["Fe", "3d", 0.4963, 0.5037, 0.1878], ["Fe", "3d", 0.8368, 0.1632, 0.69], ["Al", "1b", "1/3", "2/3", 0.8771]]}}, "run_times": {"relaxation_and_ground_state": ["r²SCAN single point, 3 runs (12 atoms, spin-polarised): from 45 s (75 k-points) to 83 s (288 k-points, light settings) on 4 vCPUs (AMD EPYC), summing to 3.2 min.", "r²SCAN relaxation, 4 runs (spin-polarised, 6 steps): from 14 s (12 atoms, 288 k-points) to 26 s (24 atoms, 144 k-points) on 16 vCPUs (AMD EPYC), summing to 86 s.", "r²SCAN single point, 13 runs (12 atoms, light settings): from 18 s (320 k-points) to 40 s (320 k-points, spin-polarised) on 4 vCPUs (AMD EPYC), summing to 6.0 min.", "r²SCAN single point, 15 runs (spin-polarised): from 11 s (12 atoms, 384 k-points, light settings) to 31 s (24 atoms, 192 k-points, light settings) on 16 vCPUs (AMD EPYC), summing to 5.1 min.", "r²SCAN single point with band energies (12 atoms, 800 k-points, bands at 190 k-points, spin-polarised): 53 s on 16 vCPUs (AMD EPYC).", "r²SCAN single point with density of states (12 atoms, 144 k-points, 1,152-point k-mesh for the density of states, spin-polarised): 18 s on 16 vCPUs (AMD EPYC).", "r²SCAN+SOC single point with density of states (12 atoms, 144 k-points, 1,152-point k-mesh for the density of states): 62 s on 16 vCPUs (AMD EPYC).", "Together these used 2.9 vCPU-hours."]}}